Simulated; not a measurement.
{"formula": "Dy3FeGaS7", "space_group": "P6_3", "property": "dielectric response", "method": {"name": "r²SCAN finite displacements for the vibrations and the Born charges, by forces and Berry phases, and HSE06 perturbation theory for the electronic permittivity, at 0 K, in its magnetic order and averaged over that order's domains", "program": "our DFT code", "known_error": "In our tests of this method on magnetic insulators in which HSE06 gave a value, most of them with a U, the electronic permittivity was typically 5% from the measured one (12 crystals, whose mean errors reached 10%), and the static one typically 7% (15, many measured at room temperature, whose mean errors reached 21%), but no tested crystal had 4f in the core."}, "notes": ["Perturbation theory here doesn't take r²SCAN with spin, so the electronic permittivity is HSE06's, on the same structure.", "The indices and the reflectance, at normal incidence, hold well below the gap and above the vibrations, and the polarisability is by Clausius and Mossotti's relation. A single permittivity is a mean over directions, and the single index and the reflectance follow from the mean electronic permittivity. The principal indices are listed lowest first, and the birefringence is their spread.", "Tensors have x along a and y in the plane of a and b, and a Born tensor is that of the atom at its site's listed position, with a row for each direction of the field. An element's sites are numbered in the structure's order.", "The listed frequencies are harmonic, at Γ and transverse, with each degenerate set given once. Stability away from Γ wasn't calculated.", "The static permittivity is for a cell that keeps its shape, so it leaves out any part from a piezoelectric strain.", "The remaining notes are on the crystal's structure and ground state.", "Dy is calculated as trivalent, with its 4f electrons held in the core, so their moment and levels are left out. Its PAW file is pslibrary's, regenerated with an added f projector that was set by agreement with VASP.", "r²SCAN can choose the wrong magnetic order, or give one to a crystal that really has none."], "caution": "Some of these results are doubtful; see the notes after them.", "structure": {"cell": {"a": 9.6, "c": 6.138}, "sites": [["Dy", "6c", 0.1547, 0.3774, 0], ["Fe", "2a", 0, 0, 0.1722], ["Ga", "2b", "1/3", "2/3", 0.5747], ["S", "2b", "1/3", "2/3", 0.2091], ["S", "6c", 0.0887, 0.5684, 0.7328], ["S", "6c", 0.1031, 0.2383, 0.4124]], "relaxed_in": "r²SCAN", "starting_structure": "a measured one from the Crystallography Open Database"}, "values": {"static_permittivity": 15.9, "electronic_permittivity": 6.53, "ionic_permittivity": 9.35, "refractive_index": 2.56, "principal_refractive_indices": [2.54, 2.54, 2.586], "birefringence": 0.046, "reflectance_below_the_gap": 0.191, "electronic_polarisability_Å3_per_formula_unit": 37.9, "static_permittivity_tensor": [[15.8, 0, 0], [0, 15.8, 0], [0, 0, 16.0]], "electronic_permittivity_tensor": [[6.45, 0, 0], [0, 6.45, 0], [0, 0, 6.69]], "born_charges_e": [{"site": "Dy", "mean": 4.1, "tensor": [[3.39, -0.18, -0.18], [-0.07, 5.16, -0.66], [-0.12, 0.08, 3.76]]}, {"site": "Fe", "mean": 1.94, "tensor": [[1.49, -0.04, 0], [0.04, 1.49, 0], [0, 0, 2.82]]}, {"site": "Ga", "mean": 2.65, "tensor": [[2.46, 0.06, 0], [-0.06, 2.46, 0], [0, 0, 3.04]]}, {"site": "S1", "mean": -2.43, "tensor": [[-2.29, -0.01, 0], [0.01, -2.29, 0], [0, 0, -2.71]]}, {"site": "S2", "mean": -2.35, "tensor": [[-2.55, 0.25, -0.22], [0.27, -2.46, 0.1], [-0.41, 0.09, -2.06]]}, {"site": "S3", "mean": -2.47, "tensor": [[-2.41, 0, -0.11], [-0.14, -2.25, 0.47], [-0.07, 0.22, -2.75]]}], "infrared_active_frequencies_cm-1": [47, 77, 87, 98, 112, 125, 145, 154, 182, 187, 197, 198, 228, 229, 239, 246, 262, 293, 294, 356, 356, 391], "permittivity_that_each_adds": [0.0, 0.02, 0.19, 0.05, 0.14, 1.37, 0.11, 0.6, 0.7, 0.26, 1.01, 3.25, 0.1, 0.21, 0.35, 0.07, 0.59, 0.0, 0.07, 0.02, 0.15, 0.09], "other_optical_frequencies_cm-1": [68, 70, 84, 86, 88, 115, 118, 125, 161, 177, 186, 194, 207, 234, 246, 246, 257, 261, 273, 284, 298, 359, 364, 390], "highest_polar_longitudinal_frequency_cm-1": 405}, "ground_state": {"method": "r²SCAN", "program": "our DFT code", "energy_above_hull_meV_per_atom": 15, "magnetic_order_without_4f_moments": "antiferromagnetic", "kind_of_order_is_decided_in_this_method": false}, "notes_on_the_results": {"notes": ["Of the 9.35 that the ions add to the mean permittivity, 3.25 comes from the vibration at 198 cm⁻¹ (kinetic energy 71% S and 19% Fe), 1.37 from that at 125 cm⁻¹ (44% Dy, 26% S and 22% Fe) and 1.01 from that at 197 cm⁻¹ (77% S). The lowest vibration that adds 0.1 or more is at 87 cm⁻¹ (75% Dy and 16% Fe), and adds 0.19. The polar vibrations' mean frequency, weighted by what each adds and taken over inverse squares, is 170 cm⁻¹.", "The lowest optical vibration's kinetic energy is 89% Dy and 11% S, and the highest one's 78% S and 21% Ga.", "Where the gap without exact exchange is narrow or closed, as it is here, HSE06's electronic permittivity can be far off.", "For comparison, the crystal was relaxed again and calculated wholly in PBEsol, with a U of 3.5 eV on Fe. Its volume there is 3.3% smaller. Its gap on the k-mesh is then 1.60 eV. That gives a mean electronic permittivity of 8.17 and a static one of 17.0, with the lowest vibration at 46 cm⁻¹. That relaxation, and any run in PBEsol with phonons or Berry phases, count in this record's times, but not in its values.", "The remaining notes are on the crystal's structure and ground state.", "The magnetic order is undecided, since the states that were compared may fill their orbitals differently.", "A distortion to a lower symmetry strains the crystal by up to 0.5% and shifts atoms by up to 0.04 Å, which is averaged out in the structure that is given.", "Without a U, the gap in r²SCAN of a compound with moments on an open d shell can be several times too narrow."]}, "run_times": {"this_property": ["Our DFT code, r²SCAN finite-difference Γ-point phonons with their ground state (24 atoms, 48 k-points, spin-polarised): 2.8 h on 16 vCPUs (Intel Xeon).", "Our DFT code, r²SCAN single point with Berry-phase polarisation, 73 runs (24 atoms, 96 k-points, spin-polarised): 78 s to 5.6 min each on 16 vCPUs (Intel Xeon), summing to 3.6 h.", "Our DFT code, HSE06 single point (24 atoms, 24 k-points, spin-polarised): 47 min on 16 vCPUs (Intel Xeon).", "Our DFT code, HSE06 DFPT permittivity and Born charges with their ground state (24 atoms, 24 k-points, spin-polarised): 3.6 h on 32 vCPUs (Intel Xeon).", "Our DFT code, PBEsol+U single point, 2 runs (24 atoms, 24 k-points, spin-polarised): 27 to 44 s each on 16 vCPUs (AMD EPYC).", "Our DFT code, PBEsol+U single point, 2 runs (24 atoms, 12 k-points, spin-polarised, light settings): 34 to 39 s each on 4 vCPUs (Intel Xeon).", "Our DFT code, PBEsol+U search for the lowest filling of the orbitals, 2 runs (24 atoms, 9 k-points, spin-polarised, light settings): 45 to 64 s each on 4 vCPUs (Intel Xeon).", "Our DFT code, PBEsol+U relaxation, 2 runs (24 atoms, spin-polarised): 5.5 min (90 k-points, 2 steps) and 8.0 min (24 k-points, 14 steps) on 16 vCPUs (AMD EPYC).", "Our DFT code, PBEsol+U single point with band energies, 6 runs (24 atoms, 90 k-points, spin-polarised): from 72 s (bands at 7 k-points) to 2.9 min (bands at 90 k-points) on 16 vCPUs (AMD EPYC), summing to 12 min.", "Our DFT code, PBEsol+U DFPT Γ-point phonons, permittivity and Born charges with their ground state (24 atoms, 36 k-points, 288-point k-mesh for the field's response in a reduced basis, spin-polarised): 1.7 h on 32 vCPUs (Intel Xeon).", "Together these used 291 vCPU-hours."]}}